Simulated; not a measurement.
{"formula": "RbIO2F2", "space_group": "Pca2_1", "property": "Pockels effect", "method": {"name": "r²SCAN perturbation theory for χ⁽²⁾, the Raman tensors, the Born charges and the vibrations at Γ, in a clamped cell at 0 K and at low optical frequency", "program": "The DFT code, with our own scripts for combining those by Veithen, Gonze and Ghosez's formula", "known_error": "In our tests on ten bulk crystals with gaps over 1.5 eV in r²SCAN, a main entry was typically 16% from the measured one and 0.6 to 1.3 times it, but three or four times off against films of AlN and GaN, and other entries were rougher."}, "notes": ["r is in Voigt's notation, with x, y and z along a, b and c. Symmetry gives the entries that aren't listed, and all change sign in the inverted crystal.", "Each largest value is over all polarisations of the light and directions of the field. The field's sense, which isn't given, is the one that makes r positive, and its parts' signs follow that.", "A field E changes the refractive index n by −n³rE/2.", "The values leave out spin–orbit coupling.", "The remaining notes are on the crystal's structure and ground state.", "The gap of a halide in r²SCAN is typically 25 to 35% too narrow, by our tests.", "With spin–orbit coupling a gap in r²SCAN is usually too narrow, so it needn't be nearer the real one than the gap without."], "structure": {"cell": {"a": 8.529, "b": 6.189, "c": 8.615}, "sites": [["Rb", "4a", 0.2096, 0.0343, 0], ["I", "4a", 0.0046, 0.4452, 0.2792], ["O", "4a", 0.034, 0.6335, 0.9747], ["O", "4a", 0.2028, 0.3569, 0.2571], ["F", "4a", 0.0692, 0.852, 0.7052], ["F", "4a", 0.0725, 0.7412, 0.3491]], "relaxed_in": "r²SCAN", "starting_structure": "a calculated one from the Materials Project"}, "values": {"largest_r_pm_per_V": 5.5, "largest_n3r_pm_per_V": 23.0, "largest_n3r_over_the_permittivity_along_the_field_pm_per_V": 4.4, "of_the_largest_r": {"light_polarised": "along c", "field": "along c", "electrons_part_pm_per_V": 3.09, "ions_part_pm_per_V": 2.41, "clamped_permittivity_along_the_field": 5.23, "vibrations_that_give_most": [{"frequency_cm-1": 812, "part_pm_per_V": 1.46, "kinetic_energy": "91% on O"}, {"frequency_cm-1": 41, "part_pm_per_V": -1.0, "kinetic_energy": "60% on Rb, 20% on I and 15% on F"}, {"frequency_cm-1": 332, "part_pm_per_V": 0.81, "kinetic_energy": "78% on O, 11% on I and 10% on F"}]}, "r_pm_per_V": {"r33": 5.5, "r42": 1.48, "r13": 0.61, "r23": 0.59, "r51": 0.37}, "electrons_parts_pm_per_V": {"r33": 3.09, "r42": 0.44, "r13": 0.06, "r23": 0.47, "r51": 0.06}, "ions_parts_pm_per_V": {"r33": 2.41, "r42": 1.04, "r13": 0.55, "r23": 0.12, "r51": 0.31}, "refractive_indices_for_light_polarised": {"along a": 1.619, "along b": 1.566, "along c": 1.611}}, "ground_state": {"method": "r²SCAN", "program": "dft", "energy_above_hull_meV_per_atom": 0, "magnetic_order": "none"}, "notes_on_the_results": {"notes": ["The electrons' response keeps r²SCAN's own gap, which is about 4.8 eV on its k-mesh, though a mesh can miss the band edges. The cell is clamped, as above its acoustic resonances, so the part that a piezoelectric strain adds is left out.", "The product n³r is largest for about the same light and field as r.", "The ratio of n³r to the clamped permittivity along the field is largest for about the same light and field as r."]}, "run_times": {"this_property": ["r²SCAN DFPT Raman tensors and χ⁽²⁾ with their ground state (24 atoms, 12 k-points, 36-point k-mesh for the density and further k-points of its own for the field's response): 1.9 min on 16 vCPUs (AMD EPYC).", "r²SCAN DFPT Γ-point phonons, permittivity and Born charges with their ground state (24 atoms, 24 k-points, further k-points of its own for the field's response): 1.8 min on 16 vCPUs (AMD EPYC).", "Together these used 58 vCPU-minutes."]}}